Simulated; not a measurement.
{"material": "amorphous Si₀.₅Ti₀.₅O₁.₂₂N₀.₅₂ on InGaP₂", "family": "amorphous insulators on silicon, germanium and other cubic channels", "design": {"channel": "InGaP2", "host": "Ti", "guest": "Si", "share": 0.5, "nitrogen": 0.3}, "what": "one periodic stack of amorphous Si₀.₅Ti₀.₅O₁.₂₂N₀.₅₂ and InGaP₂(001), with two interfaces", "formula": "Ga24In24Ti26N30O71P40Si26", "method": "A stack is periodic, with two abrupt interfaces on InGaP₂(001), and has no native oxide, interlayer, hydrogen or fixed charge. Both of the channel's faces end in Ga and In. The insulator has just enough extra anions to take the electrons of the faces' cut bonds. The channel is an unstrained, ordered cell of eight atoms, and not a random alloy. The insulator was melted and quenched between the faces by the learned potential PET-MAD, with every mass set to 25 u, under restraints that keep the channel whole, its back bonds free of anions, the anions apart and the film unpolarised. Then r²SCAN relaxed it for up to about eight steps at one k-point, with the channel's inner planes held, and lined up the two sides by the potentials at their atoms. The insulator's edges are medians over 6 cells of the glass alone, which PET-MAD quenched and r²SCAN relaxed. They are from PBE0 with 1/ε∞ of exact exchange, in one snapshot of PET-MAD's zero-point and 300 K vibrations. The channel's edges are HSE06's at r²SCAN's lattice, with the valence edge raised as spin–orbit coupling raises r²SCAN's. The code is our DFT code, but for the channel's lattice and spin–orbit shift and the glass's ε∞, which are VASP's.", "check_against_measurements": {"summary": "This method failed its check, against internal photoemission from one group on 12 channels and photoemission from seven groups on silicon. Between channels, a change in the insulator's conduction edge over the channel's valence edge was 0.68 eV off (root mean square), where 0.5 was allowed and predicting no change gives 0.70. A change of insulator was 0.69 eV off for electrons, against 0.64, and 0.87 for holes, against 0.92. Without silica, both were about twice as far off as predicting no change. Against internal photoemission, the conduction edges of insulators other than silica lay 0.5 eV too low on silicon, on average, and 0.5 eV too high on germanium. Barriers for holes were 0.7 eV too high on average, and Al₂O₃'s and HfO₂'s on silicon 0.9 to 2.3 eV too high. Nine of the alloy channels weren't compared, SiGe among them. The channel's gap, which the barrier for electrons subtracts, is unchecked, as are the density, the permittivity and the bonds.", "properties": {}}, "caveats": ["The potential feels no long-range field, and it sets where the ions near the interface end up, and so the interface's dipole. Melting eight pairs again in r²SCAN moved their mean barriers by up to 0.7 eV, and the standard errors leave that out.", "A stack has a gap if r²SCAN gives it over 0.3 eV at its one k-point. The others are averaged in, and the mean is unsound if they are the majority.", "By our own rule, a cell is partly crystallised if its cations' strongest Bragg peak is over half a perfect crystal's. Glassy ones have 0.15 to 0.4 of it, and some lie between.", "The hybrid's gaps of these glasses can miss those of real films by about 2 eV either way. Silica's is 9.9 eV against a measured 8.9 (Afanas'ev and Stesmans, 2000)."], "this_stack": {"electron_barrier_ev": 1.499, "hole_barrier_ev": 1.329, "r2scan_gap_at_one_k_point_ev": 1.619}, "mean_of_all_stacks": {"electron_barrier_ev": 1.148, "hole_barrier_ev": 1.683, "percent_with_a_gap": 100.0}, "partly_crystallised": false, "strongest_bragg_peak_of_the_cations": 0.174, "mean_atom_of_the_channel_faces": {"bonds_to_insulator_anions": 2.062, "bonds_to_insulator_cations": 0.375, "bonds_along_the_face": 0.0, "share_with_under_four_bonds": 0.0}, "largest_force_left_ev_angstrom": 0.191, "quench_ps": 14.1, "structure_from_learned_potential": {"lattice_angstrom": [[11.355, 0.0, 0.0], [0.0, 11.355, 0.0], [0.0, 0.0, 31.65]], "sites_fractional": [["Ga", 0.0017, 0.0101, 0.4478], ["In", 0.2368, 0.2435, 0.4455], ["Ga", 0.0392, 0.5166, 0.4538], ["In", 0.2511, 0.7354, 0.4429], ["Ga", 0.5138, 0.9962, 0.4405], ["In", 0.7295, 0.21, 0.4537], ["Ga", 0.5177, 0.4966, 0.4516], ["In", 0.7382, 0.7309, 0.447], ["P", 0.114, 0.3782, 0.4023], ["P", 0.3864, 0.1258, 0.4039], ["P", 0.1162, 0.8774, 0.4048], ["P", 0.4008, 0.6193, 0.4038], ["P", 0.6248, 0.366, 0.4074], ["P", 0.8883, 0.1328, 0.4035], ["P", 0.618, 0.863, 0.3997], ["P", 0.8967, 0.6235, 0.4073], ["Ga", 0.0005, 0.2547, 0.3578], ["In", 0.2493, 0.9992, 0.3586], ["Ga", 0.0, 0.7526, 0.3599], ["In", 0.2546, 0.5017, 0.3592], ["Ga", 0.5023, 0.2522, 0.3592], ["In", 0.7544, 0.002, 0.3587], ["Ga", 0.4987, 0.7456, 0.3565], ["In", 0.7562, 0.5, 0.3612], ["P", 0.1144, 0.125, 0.3139], ["P", 0.3856, 0.375, 0.3139], ["P", 0.1144, 0.625, 0.3139], ["P", 0.3856, 0.875, 0.3139], ["P", 0.6144, 0.125, 0.3139], ["P", 0.8856, 0.375, 0.3139], ["P", 0.6144, 0.625, 0.3139], ["P", 0.8856, 0.875, 0.3139], ["Ga", 0.0, 0.0, 0.2691], ["In", 0.25, 0.25, 0.2691], ["Ga", 0.0, 0.5, 0.2691], ["In", 0.25, 0.75, 0.2691], ["Ga", 0.5, 0.0, 0.2691], ["In", 0.75, 0.25, 0.2691], ["Ga", 0.5, 0.5, 0.2691], ["In", 0.75, 0.75, 0.2691], ["P", 0.1144, 0.375, 0.2242], ["P", 0.3856, 0.125, 0.2242], ["P", 0.1144, 0.875, 0.2242], ["P", 0.3856, 0.625, 0.2242], ["P", 0.6144, 0.375, 0.2242], ["P", 0.8856, 0.125, 0.2242], ["P", 0.6144, 0.875, 0.2242], ["P", 0.8856, 0.625, 0.2242], ["Ga", 0.0, 0.25, 0.1794], ["In", 0.25, 0.0, 0.1794], ["Ga", 0.0, 0.75, 0.1794], ["In", 0.25, 0.5, 0.1794], ["Ga", 0.5, 0.25, 0.1794], ["In", 0.75, 0.0, 0.1794], ["Ga", 0.5, 0.75, 0.1794], ["In", 0.75, 0.5, 0.1794], ["P", 0.1144, 0.125, 0.1345], ["P", 0.3856, 0.375, 0.1345], ["P", 0.1144, 0.625, 0.1345], ["P", 0.3856, 0.875, 0.1345], ["P", 0.6144, 0.125, 0.1345], ["P", 0.8856, 0.375, 0.1345], ["P", 0.6144, 0.625, 0.1345], ["P", 0.8856, 0.875, 0.1345], ["Ga", 0.9944, 0.0068, 0.09], ["In", 0.2438, 0.2583, 0.0875], ["Ga", 0.9975, 0.5022, 0.089], ["In", 0.2483, 0.7479, 0.0884], ["Ga", 0.4999, 0.9974, 0.0916], ["In", 0.7474, 0.2556, 0.0873], ["Ga", 0.496, 0.499, 0.0899], ["In", 0.7469, 0.7529, 0.0893], ["P", 0.1109, 0.3909, 0.0418], ["P", 0.3844, 0.1166, 0.0476], ["P", 0.1051, 0.8783, 0.0443], ["P", 0.3741, 0.6112, 0.0436], ["P", 0.5986, 0.3743, 0.0427], ["P", 0.8862, 0.1288, 0.0428], ["P", 0.6102, 0.8787, 0.0449], ["P", 0.8717, 0.623, 0.0399], ["Ga", 0.0072, 0.2506, 0.9977], ["In", 0.2466, 0.003, 0.0018], ["Ga", 0.9566, 0.7841, 0.0047], ["In", 0.2293, 0.523, 0.9867], ["Ga", 0.4937, 0.226, 0.9974], ["In", 0.7218, 0.0271, 0.0002], ["Ga", 0.4943, 0.7425, 0.0066], ["In", 0.7145, 0.5104, 0.996], ["O", 0.5687, 0.3806, 0.8552], ["Si", 0.7077, 0.8791, 0.8892], ["Ti", 0.4285, 0.4142, 0.8307], ["N", 0.3281, 0.4256, 0.5798], ["O", 0.4946, 0.1066, 0.8985], ["N", 0.8933, 0.9378, 0.4831], ["Ti", 0.136, 0.0372, 0.9052], ["Si", 0.6491, 0.2658, 0.8409], ["O", 0.6568, 0.4476, 0.7183], ["O", 0.8692, 0.8246, 0.7458], ["O", 0.0367, 0.2254, 0.6702], ["N", 0.5573, 0.1612, 0.8173], ["O", 0.162, 0.5493, 0.7876], ["Ti", 0.465, 0.4547, 0.611], ["O", 0.8487, 0.8957, 0.9784], ["Si", 0.0141, 0.1411, 0.7931], ["Ti", 0.4201, 0.9261, 0.6573], ["Ti", 0.2167, 0.53, 0.6051], ["Ti", 0.0371, 0.3819, 0.9124], ["O", 0.0136, 0.6348, 0.7188], ["O", 0.7139, 0.22, 0.7161], ["N", 0.181, 0.3891, 0.9435], ["O", 0.157, 0.0461, 0.6962], ["O", 0.2168, 0.6471, 0.5689], ["Ti", 0.7968, 0.7174, 0.6404], ["Si", 0.6249, 0.1234, 0.9192], ["O", 0.3721, 0.2499, 0.9594], ["Ti", 0.7905, 0.3519, 0.9153], ["Ti", 0.6828, 0.6425, 0.5346], ["O", 0.2096, 0.2681, 0.7224], ["O", 0.4213, 0.728, 0.8118], ["O", 0.9524, 0.685, 0.6346], ["O", 0.1543, 0.5879, 0.6612], ["O", 0.171, 0.1001, 0.5615], ["Ti", 0.7389, 0.992, 0.5122], ["O", 0.9415, 0.5038, 0.7981], ["O", 0.7021, 0.753, 0.9144], ["Si", 0.4282, 0.2161, 0.6678], ["O", 0.1077, 0.8142, 0.679], ["O", 0.5265, 0.637, 0.7264], ["O", 0.8416, 0.105, 0.6188], ["Ti", 0.8598, 0.1941, 0.5703], ["Ti", 0.6139, 0.285, 0.7479], ["N", 0.4503, 0.263, 0.72], ["O", 0.1565, 0.164, 0.9782], ["O", 0.9562, 0.4387, 0.4948], ["N", 0.6238, 0.0687, 0.4773], ["N", 0.6335, 0.9699, 0.5588], ["Ti", 0.1818, 0.5679, 0.7325], ["O", 0.1448, 0.9575, 0.8564], ["O", 0.2633, 0.9446, 0.6349], ["O", 0.6872, 0.7352, 0.5914], ["Ti", 0.073, 0.6625, 0.9136], ["O", 0.0967, 0.1166, 0.4789], ["O", 0.796, 0.1495, 0.5195], ["Ti", 0.8882, 0.3369, 0.8093], ["Ti", 0.391, 0.6207, 0.695], ["N", 0.3153, 0.4799, 0.7168], ["O", 0.8883, 0.0508, 0.7076], ["Si", 0.5878, 0.841, 0.5816], ["Ti", 0.9465, 0.4327, 0.5506], ["O", 0.0672, 0.6374, 0.856], ["Ti", 0.3769, 0.8188, 0.7655], ["O", 0.5308, 0.8492, 0.6279], ["N", 0.7122, 0.5007, 0.9293], ["Si", 0.4174, 0.6731, 0.8592], ["Si", 0.1704, 0.1877, 0.6822], ["N", 0.706, 0.2192, 0.8888], ["N", 0.8111, 0.5556, 0.5554], ["O", 0.0403, 0.7427, 0.5318], ["O", 0.0037, 0.2467, 0.5474], ["O", 0.3101, 0.3529, 0.7885], ["O", 0.1069, 0.405, 0.8488], ["N", 0.2744, 0.7864, 0.507], ["N", 0.2191, 0.2876, 0.5089], ["O", 0.6791, 0.9866, 0.9245], ["Si", 0.3892, 0.8518, 0.5281], ["O", 0.7143, 0.5013, 0.6359], ["Si", 0.12, 0.1857, 0.5246], ["O", 0.3558, 0.5432, 0.8532], ["O", 0.9933, 0.0229, 0.9308], ["N", 0.1647, 0.1367, 0.8027], ["O", 0.475, 0.0784, 0.661], ["N", 0.211, 0.6754, 0.9459], ["Si", 0.7271, 0.4622, 0.586], ["O", 0.8152, 0.874, 0.647], ["O", 0.6265, 0.5936, 0.4791], ["O", 0.5253, 0.4557, 0.7801], ["Si", 0.2286, 0.0061, 0.8173], ["N", 0.3945, 0.5777, 0.6388], ["O", 0.9951, 0.786, 0.9427], ["O", 0.537, 0.633, 0.884], ["N", 0.6356, 0.902, 0.8453], ["O", 0.72, 0.6132, 0.7736], ["O", 0.4968, 0.3159, 0.6393], ["O", 0.0714, 0.4713, 0.5829], ["O", 0.2495, 0.9041, 0.7826], ["O", 0.4897, 0.9239, 0.7677], ["Si", 0.8911, 0.9714, 0.6195], ["O", 0.0043, 0.536, 0.9319], ["N", 0.9274, 0.3078, 0.9492], ["Ti", 0.9099, 0.8293, 0.5254], ["Si", 0.1378, 0.944, 0.6613], ["Ti", 0.306, 0.0974, 0.5921], ["Si", 0.2369, 0.2516, 0.9446], ["Si", 0.7639, 0.4822, 0.6842], ["O", 0.0301, 0.9718, 0.6295], ["O", 0.9701, 0.0074, 0.7827], ["Ti", 0.6066, 0.9909, 0.801], ["N", 0.4181, 0.1868, 0.5576], ["O", 0.4406, 0.3997, 0.4878], ["N", 0.7324, 0.3118, 0.7988], ["N", 0.3641, 0.2728, 0.8571], ["O", 0.8528, 0.8912, 0.8874], ["Ti", 0.3619, 0.3326, 0.5319], ["O", 0.884, 0.3921, 0.8722], ["Si", 0.3279, 0.3391, 0.7373], ["O", 0.5918, 0.487, 0.5697], ["N", 0.1791, 0.1945, 0.897], ["N", 0.7496, 0.7805, 0.5118], ["O", 0.8799, 0.9319, 0.5695], ["Si", 0.8651, 0.9722, 0.7496], ["Ti", 0.4989, 0.0562, 0.5353], ["O", 0.4397, 0.94, 0.4896], ["Si", 0.6054, 0.5473, 0.7539], ["N", 0.3897, 0.9616, 0.5654], ["O", 0.3569, 0.0366, 0.8379], ["N", 0.6263, 0.1655, 0.9707], ["N", 0.1584, 0.6025, 0.4776], ["O", 0.2707, 0.6954, 0.7318], ["N", 0.285, 0.1971, 0.6462], ["Si", 0.916, 0.905, 0.9322], ["O", 0.3526, 0.7717, 0.8892], ["O", 0.4023, 0.8294, 0.7], ["Si", 0.0531, 0.6845, 0.6714], ["O", 0.2307, 0.9288, 0.938], ["Si", 0.065, 0.527, 0.8235], ["O", 0.7372, 0.0022, 0.7682], ["Si", 0.2993, 0.7949, 0.9363], ["Ti", 0.9008, 0.2217, 0.705], ["Ti", 0.8564, 0.6676, 0.7462], ["O", 0.5038, 0.7684, 0.5462], ["Si", 0.4412, 0.1445, 0.8528], ["O", 0.5798, 0.6429, 0.9712], ["Si", 0.633, 0.6291, 0.9218], ["Ti", 0.2106, 0.269, 0.8378], ["N", 0.806, 0.3393, 0.579], ["N", 0.9592, 0.246, 0.7586], ["Si", 0.17, 0.6874, 0.522], ["N", 0.7875, 0.6325, 0.6934], ["O", 0.8639, 0.3867, 0.688], ["O", 0.9582, 0.201, 0.8356], ["O", 0.3929, 0.8269, 0.9731]]}, "structure_after_r2scan": {"lattice_angstrom": [[11.355, 0.0, 0.0], [0.0, 11.355, 0.0], [0.0, 0.0, 31.65]], "sites_fractional": [["Ga", 0.9925, 0.0164, 0.4486], ["In", 0.2792, 0.2835, 0.4463], ["Ga", 0.0388, 0.5228, 0.4585], ["In", 0.248, 0.7405, 0.4427], ["Ga", 0.5223, 0.0082, 0.4401], ["In", 0.7293, 0.2255, 0.4513], ["Ga", 0.5138, 0.5059, 0.4506], ["In", 0.7383, 0.7267, 0.4482], ["P", 0.1173, 0.3822, 0.4059], ["P", 0.3918, 0.1335, 0.4031], ["P", 0.1116, 0.8823, 0.4056], ["P", 0.3983, 0.6268, 0.403], ["P", 0.623, 0.3763, 0.4059], ["P", 0.8877, 0.1414, 0.4032], ["P", 0.6212, 0.8653, 0.4015], ["P", 0.8994, 0.6248, 0.4078], ["Ga", 0.0059, 0.2585, 0.3586], ["In", 0.2502, 0.0027, 0.3599], ["Ga", 0.0007, 0.7541, 0.3601], ["In", 0.2531, 0.5037, 0.3594], ["Ga", 0.5056, 0.2553, 0.3581], ["In", 0.7566, 0.0038, 0.3595], ["Ga", 0.5018, 0.7501, 0.3566], ["In", 0.7599, 0.5045, 0.3608], ["P", 0.1144, 0.125, 0.3139], ["P", 0.3856, 0.375, 0.3139], ["P", 0.1144, 0.625, 0.3139], ["P", 0.3856, 0.875, 0.3139], ["P", 0.6144, 0.125, 0.3139], ["P", 0.8856, 0.375, 0.3139], ["P", 0.6144, 0.625, 0.3139], ["P", 0.8856, 0.875, 0.3139], ["Ga", 0.0, 0.0, 0.2691], ["In", 0.25, 0.25, 0.2691], ["Ga", 0.0, 0.5, 0.2691], ["In", 0.25, 0.75, 0.2691], ["Ga", 0.5, 0.0, 0.2691], ["In", 0.75, 0.25, 0.2691], ["Ga", 0.5, 0.5, 0.2691], ["In", 0.75, 0.75, 0.2691], ["P", 0.1144, 0.375, 0.2242], ["P", 0.3856, 0.125, 0.2242], ["P", 0.1144, 0.875, 0.2242], ["P", 0.3856, 0.625, 0.2242], ["P", 0.6144, 0.375, 0.2242], ["P", 0.8856, 0.125, 0.2242], ["P", 0.6144, 0.875, 0.2242], ["P", 0.8856, 0.625, 0.2242], ["Ga", 0.0, 0.25, 0.1794], ["In", 0.25, 0.0, 0.1794], ["Ga", 0.0, 0.75, 0.1794], ["In", 0.25, 0.5, 0.1794], ["Ga", 0.5, 0.25, 0.1794], ["In", 0.75, 0.0, 0.1794], ["Ga", 0.5, 0.75, 0.1794], ["In", 0.75, 0.5, 0.1794], ["P", 0.1144, 0.125, 0.1345], ["P", 0.3856, 0.375, 0.1345], ["P", 0.1144, 0.625, 0.1345], ["P", 0.3856, 0.875, 0.1345], ["P", 0.6144, 0.125, 0.1345], ["P", 0.8856, 0.375, 0.1345], ["P", 0.6144, 0.625, 0.1345], ["P", 0.8856, 0.875, 0.1345], ["Ga", 0.9958, 0.0049, 0.0902], ["In", 0.2455, 0.2567, 0.0874], ["Ga", 0.9984, 0.5017, 0.0892], ["In", 0.2496, 0.747, 0.0882], ["Ga", 0.5002, 0.9971, 0.0917], ["In", 0.7487, 0.2542, 0.0874], ["Ga", 0.4975, 0.498, 0.0898], ["In", 0.7487, 0.7512, 0.0894], ["P", 0.1137, 0.3913, 0.0428], ["P", 0.3857, 0.116, 0.0476], ["P", 0.1074, 0.8778, 0.0446], ["P", 0.377, 0.6107, 0.0437], ["P", 0.6006, 0.373, 0.043], ["P", 0.8878, 0.1271, 0.0436], ["P", 0.6119, 0.8783, 0.0457], ["P", 0.8742, 0.6215, 0.0405], ["Ga", 0.0106, 0.2491, 0.9995], ["In", 0.2463, 0.0029, 0.0015], ["Ga", 0.9589, 0.7825, 0.0056], ["In", 0.2334, 0.5205, 0.9869], ["Ga", 0.4967, 0.2258, 0.9977], ["In", 0.7235, 0.0259, 0.001], ["Ga", 0.498, 0.7422, 0.0069], ["In", 0.7182, 0.5091, 0.9966], ["O", 0.5697, 0.3762, 0.8573], ["Si", 0.7125, 0.8789, 0.8901], ["Ti", 0.4316, 0.4157, 0.8324], ["N", 0.3393, 0.4353, 0.5793], ["O", 0.4941, 0.1035, 0.9015], ["N", 0.8691, 0.9364, 0.4774], ["Ti", 0.1386, 0.0308, 0.9038], ["Si", 0.6479, 0.2609, 0.8421], ["O", 0.6561, 0.454, 0.7212], ["O", 0.8594, 0.8409, 0.734], ["O", 0.0381, 0.2399, 0.6697], ["N", 0.5555, 0.1557, 0.8201], ["O", 0.1581, 0.5422, 0.7894], ["Ti", 0.4762, 0.453, 0.6127], ["O", 0.8517, 0.8956, 0.9801], ["Si", 0.0174, 0.1386, 0.7918], ["Ti", 0.4182, 0.9298, 0.6601], ["Ti", 0.2343, 0.5421, 0.6068], ["Ti", 0.0348, 0.3863, 0.9156], ["O", 0.0117, 0.6454, 0.7168], ["O", 0.7136, 0.2302, 0.7146], ["N", 0.1813, 0.3871, 0.9444], ["O", 0.1516, 0.056, 0.6945], ["O", 0.2259, 0.6588, 0.57], ["Ti", 0.817, 0.7066, 0.6273], ["Si", 0.6263, 0.1202, 0.9205], ["O", 0.3732, 0.253, 0.9611], ["Ti", 0.7903, 0.3463, 0.9172], ["Ti", 0.6725, 0.648, 0.5386], ["O", 0.2106, 0.2709, 0.7237], ["O", 0.4294, 0.7277, 0.8133], ["O", 0.977, 0.6953, 0.6322], ["O", 0.1757, 0.6073, 0.6641], ["O", 0.1738, 0.1105, 0.564], ["Ti", 0.7475, 0.0202, 0.5124], ["O", 0.9431, 0.4857, 0.8035], ["O", 0.7097, 0.7513, 0.9146], ["Si", 0.4272, 0.2187, 0.6706], ["O", 0.1151, 0.8283, 0.6811], ["O", 0.5188, 0.6417, 0.7281], ["O", 0.8468, 0.1085, 0.6157], ["Ti", 0.8705, 0.2086, 0.571], ["Ti", 0.6173, 0.2905, 0.7483], ["N", 0.4509, 0.2707, 0.7219], ["O", 0.1598, 0.1672, 0.9816], ["O", 0.9498, 0.4719, 0.5039], ["N", 0.623, 0.0904, 0.4779], ["N", 0.6379, 0.9809, 0.5559], ["Ti", 0.1791, 0.5711, 0.7351], ["O", 0.1435, 0.9488, 0.8551], ["O", 0.2673, 0.955, 0.6344], ["O", 0.6761, 0.7472, 0.589], ["Ti", 0.0751, 0.661, 0.9154], ["O", 0.076, 0.1083, 0.4865], ["O", 0.8056, 0.171, 0.5189], ["Ti", 0.8883, 0.3282, 0.8101], ["Ti", 0.3842, 0.6253, 0.6959], ["N", 0.3127, 0.4839, 0.7187], ["O", 0.8834, 0.066, 0.7041], ["Si", 0.5841, 0.8572, 0.5799], ["Ti", 0.952, 0.4559, 0.5597], ["O", 0.067, 0.6292, 0.8587], ["Ti", 0.3841, 0.8165, 0.7666], ["O", 0.5225, 0.864, 0.6254], ["N", 0.7157, 0.4983, 0.9302], ["Si", 0.4222, 0.673, 0.8605], ["Si", 0.17, 0.1971, 0.6821], ["N", 0.7072, 0.2145, 0.8896], ["N", 0.8164, 0.5787, 0.5792], ["O", 0.049, 0.7592, 0.532], ["O", 0.0121, 0.2625, 0.5503], ["O", 0.3126, 0.3536, 0.7907], ["O", 0.1138, 0.4001, 0.8532], ["N", 0.2775, 0.7963, 0.5058], ["N", 0.218, 0.2899, 0.5084], ["O", 0.6797, 0.9833, 0.9262], ["Si", 0.3917, 0.8654, 0.5251], ["O", 0.6738, 0.4617, 0.64], ["Si", 0.1187, 0.1898, 0.5252], ["O", 0.3584, 0.5441, 0.8553], ["O", 0.0008, 0.0217, 0.9338], ["N", 0.1664, 0.1337, 0.8036], ["O", 0.4729, 0.0803, 0.6664], ["N", 0.2152, 0.6744, 0.9469], ["Si", 0.7258, 0.4645, 0.592], ["O", 0.8222, 0.8693, 0.6361], ["O", 0.6173, 0.5981, 0.4816], ["O", 0.53, 0.4688, 0.7843], ["Si", 0.2302, 0.0031, 0.8178], ["N", 0.4018, 0.5739, 0.64], ["O", 0.9984, 0.7859, 0.9442], ["O", 0.541, 0.6331, 0.8856], ["N", 0.6406, 0.9026, 0.846], ["O", 0.7257, 0.6271, 0.7673], ["O", 0.4948, 0.3113, 0.6394], ["O", 0.0833, 0.481, 0.5893], ["O", 0.2582, 0.9048, 0.7826], ["O", 0.4984, 0.9217, 0.7674], ["Si", 0.8953, 0.9741, 0.6139], ["O", 0.0055, 0.5374, 0.9365], ["N", 0.926, 0.3088, 0.9525], ["Ti", 0.9142, 0.8348, 0.5211], ["Si", 0.1386, 0.954, 0.6594], ["Ti", 0.3095, 0.1078, 0.5922], ["Si", 0.2382, 0.2499, 0.9459], ["Si", 0.7524, 0.4805, 0.6829], ["O", 0.0341, 0.9741, 0.6255], ["O", 0.9728, 0.0078, 0.7778], ["Ti", 0.6112, 0.9918, 0.8015], ["N", 0.4212, 0.1997, 0.5568], ["O", 0.4244, 0.3964, 0.4802], ["N", 0.7294, 0.3073, 0.7998], ["N", 0.3661, 0.2713, 0.859], ["O", 0.8572, 0.8954, 0.8893], ["Ti", 0.3595, 0.3404, 0.5317], ["O", 0.8887, 0.3826, 0.8756], ["Si", 0.327, 0.3435, 0.7393], ["O", 0.6011, 0.4888, 0.5669], ["N", 0.186, 0.1855, 0.899], ["N", 0.78, 0.7401, 0.5132], ["O", 0.8839, 0.9482, 0.562], ["Si", 0.8627, 0.9846, 0.7452], ["Ti", 0.5007, 0.0701, 0.5329], ["O", 0.4407, 0.9534, 0.4871], ["Si", 0.6046, 0.5564, 0.7549], ["N", 0.3932, 0.9748, 0.5627], ["O", 0.354, 0.0342, 0.8416], ["N", 0.6306, 0.1658, 0.9717], ["N", 0.1633, 0.6072, 0.4801], ["O", 0.2688, 0.6966, 0.7375], ["N", 0.2867, 0.2034, 0.6471], ["Si", 0.9201, 0.906, 0.9342], ["O", 0.3572, 0.7715, 0.8903], ["O", 0.3976, 0.8231, 0.7002], ["Si", 0.0666, 0.6977, 0.6715], ["O", 0.2331, 0.9265, 0.9381], ["Si", 0.0662, 0.5173, 0.8267], ["O", 0.741, 0.0141, 0.7687], ["Si", 0.3035, 0.7941, 0.9371], ["Ti", 0.9026, 0.2333, 0.7043], ["Ti", 0.8465, 0.6855, 0.7334], ["O", 0.5072, 0.7817, 0.5427], ["Si", 0.4407, 0.141, 0.8557], ["O", 0.5873, 0.6441, 0.9722], ["Si", 0.6393, 0.6284, 0.9225], ["Ti", 0.2144, 0.2649, 0.8394], ["N", 0.815, 0.3526, 0.5808], ["N", 0.9616, 0.2477, 0.7587], ["Si", 0.177, 0.6972, 0.5233], ["N", 0.784, 0.6314, 0.6813], ["O", 0.8617, 0.3959, 0.6876], ["O", 0.9585, 0.1927, 0.835], ["O", 0.3957, 0.8275, 0.9743]]}, "definitions": "The barrier for holes is the channel's valence edge less the insulator's, and that for electrons is the insulator's conduction edge less the channel's. By our own rule, the glass's valence edge passes over one filled level for every 20 anions, which in oxides usually puts it 0.2 to 0.7 eV under the highest, and with nitrogen can put it further. Its conduction edge passes over up to as many empty levels that are spread over fewer than ten atoms.", "run_times": ["r²SCAN and HSE06 on the channel's crystal in our DFT code (8 atoms): 85 s on 16 vCPUs (Intel Xeon).", "melt, quench and vibrations of the glass with PET-MAD, 6 runs (115 atoms): 1,496 to 3,101 s each on 4 vCPUs (AMD EPYC).", "r²SCAN relaxation of the glass in our DFT code, 6 runs (115 atoms): 349 to 1,073 s each on 16 vCPUs (Intel Xeon).", "levels of the glass in our DFT code, once with HSE06 and twice with dielectric-dependent PBE0, 6 runs (115 atoms): 582 to 804 s each on 16 vCPUs (Intel Xeon).", "melt and quench of the insulator on the channel with PET-MAD, 10 runs (241 atoms): 625 to 1,534 s each on 16 vCPUs (AMD EPYC, Intel Xeon).", "r²SCAN relaxation of the stack in our DFT code, 10 runs (241 atoms): 265 to 491 s each on 16 vCPUs (Intel Xeon)."]}